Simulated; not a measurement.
{"formula": "PuTe", "space_group": "Fm-3m", "property": "optical response and colour of a metal", "method": {"name": "r²SCAN+rVV10", "program": "dft", "known_error": "In our tests on 21 metals, its reflectance near 633 nm missed the measured one by 4 percentage points in the median, but by 19 to 28 in copper, TiN and AuAl₂, and in an earlier test by 38 in VN."}, "notes": ["The spectrum is that of independent particles, without local fields or spin–orbit coupling. The free electrons' damping isn't calculated, but taken as 0.1 eV. The transitions between bands are smeared by 0.1 eV, and their lifetimes, which would smooth peaks and dips, are left out.", "A reflectance is a flat surface's at normal incidence, and the colour is that of its mirror reflection in daylight. They and ε are means over polarisations. The film is free-standing and has that mean ε, and the sunlight is AM1.5G. The sphere is far smaller than the wavelength, and a value for a range is a mean over photon energy. The dip is the lowest clear local minimum from 390 to 750 nm, and its place is only rough.", "These are the figures of the magnetic order that is given, and can change much with that order. The plasma energy and colour can be far off if the moments are false. Correlation, which makes the electrons of a narrow f band heavier, is left out, so the real plasma energies are probably lower. Its magnetic order, with its orbitals, has less symmetry than the structure, and so adds to any difference between polarisations. Domains, or warmth, would average that part out. r²SCAN+rVV10 misplaces the f levels of Pu, so the transitions from or to them are unreliable.", "The lowest plasmon is taken as the first energy at which ε₁ rises through zero with an ε₂ under 2, or under 5 if that zero is sharp. The strongest peak of energy loss can lie far higher. Over 8 eV ε₁ often grazes zero, so the plasmon can be many eV wide, and another zero could have counted. Its energy hasn't been tested against measurement.", "The remaining notes are on the crystal's structure and ground state.", "A partly filled 5f shell has several states in r²SCAN, and a calculation can end in one that is up to 0.1 eV per atom above the lowest, with another gap and another ranking of the magnetic orders. In our tests, r²SCAN's volumes for metals with moments on plutonium ran from 6% too small to 10% too large.", "The ground state's moments on plutonium are the spins alone, without the orbital moments that spin–orbit coupling brings. The real moments on plutonium, and their order, may be quite different, and in many such metals they vanish.", "DFT can miss strong correlation in the 5f bands of plutonium, so the real states at the Fermi level may be quite different.", "r²SCAN+rVV10 can give a metal moments that are too large, or that the real one lacks, and can choose the wrong order."], "caution": "The crystal's structure or ground state is in some doubt; see the notes after the results.", "values": {"unscreened_plasma_energy_of_free_electrons_eV": 2.02, "polarisation_of_plasmon_and_onset": "in the direction in which the crystal conducts best", "lowest_plasmon_eV": 11.43, "interband_onset_eV": null, "reflectance_percent": {"450 nm": 23, "550 nm": 21, "633 nm": 27, "650 nm": 29}, "permittivity_at_633_nm": {"ε1": 2.0, "ε2": 5.3}, "dip_in_reflectance": {"wavelength_nm": 510, "reflectance_percent": 20}, "interband_ε2": {"0.5 eV": 33, "0.75 eV": 35, "1 eV": 17, "1.25 eV": 11, "1.5 eV": 6.9, "2 eV": 5.1, "3 eV": 4.9, "5 eV": 7.2}, "colour_CIELAB": {"L*": 54, "a*": 7, "b*": -1, "C*": 7}, "sunlight_absorbed_by_an_opaque_piece_percent": 61, "daylight_through_a_10_nm_film_percent": 63, "width_of_hyperbolic_range_eV": null, "absorption_of_a_small_sphere_in_water_um2_per_um3": {"400 to 700 nm": 16, "700 to 1350 nm": 14}, "mean_interband_ε2_from_800_to_2500_nm": 20}, "structure": {"cell": {"a": 6.293}, "sites": [["Pu", "4a", 0, 0, 0], ["Te", "4b", 0.5, 0.5, 0.5]], "relaxed_in": "r²SCAN+rVV10", "starting_structure": "a measured one from the Crystallography Open Database"}, "ground_state": {"method": "r²SCAN+rVV10", "program": "dft", "energy_above_hull_meV_per_atom": 0, "magnetic_order": "antiferromagnetic"}, "notes_on_the_results": {"notes": ["The free electrons' plasma energy is 2.02 eV (2.4 at 35° from a, 2.4 at 45° from c and 1.1 at 55° from a). The plasmon is given for light polarised in the direction in which the crystal conducts best. That polarisation's ε₁ first rises through zero at 1.88 eV, but with an ε₂ of 4.7 that is too damped to count as a plasmon. With such a loss a zero counts only if its width is under a fifth of its energy, and this one's width is 1.39 eV. The lowest zero that is sharp, or has little loss, is the plasmon at 11.43 eV.", "Up to 8 eV, the mean ε₂ of the transitions between bands has a local peak of 11 at 5.9 eV. For light polarised in the direction in which the crystal conducts best, the ε₂ of the transitions between bands is already over 1 at 0.3 eV, the lowest energy that is looked at, so no onset is given. A clear window, in which it stays under 1 just above the plasmon, is looked for only where the plasmon lies under 5 eV.", "At 633 nm, depending on the polarisation, the reflectance runs from 26 to 30%, a contrast of 5 points by the unrounded values.", "Between 0.5 and 5 eV, a small sphere of it in water absorbs with its most prominent peak at 1.71 eV, where its cross-section for each volume is 23 μm² per μm³ and ε is −1.2 + 5.4i for the polarisation that absorbs most. By 5 eV that cross-section has risen further, to 30. The sphere's plasmon needs ε₁ near −3.5 and a small ε₂.", "From 1.13 eV to 1.88 eV, ε₁ is negative for one polarisation and positive for another, and that is the widest of several such stretches. But to count as hyperbolic it has to be larger in size than ε₂ in both, and no such range is 0.05 eV wide. Within that stretch it comes nearest at 1.43 eV, where ε is −5.2 + 7.0i at 35° from a and 5.4 + 7.3i at 55° from b.", "The order of its spins splits polarisations that the structure makes alike, so its contrast between polarisations and any hyperbolic range may owe something to that order, and aren't given as values.", "The remaining notes are on the crystal's structure and ground state.", "Its volume ends 7% larger than in the measured structure from which it began, which is beyond the usual error.", "A distortion to a lower symmetry strains the crystal by up to 2.8%, which is averaged out in the structure that is given."]}, "run_times": {"this_property": ["r²SCAN+rVV10 single point with independent-particle optics (4 atoms, 1,800 k-points, 59 empty bands, spin-polarised): 77 min on 16 vCPUs (AMD EPYC)."]}}